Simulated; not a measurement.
{"formula": "DyBiBr6", "space_group": "C2", "property": "electric field gradients and quadrupole couplings", "method": {"name": "r²SCAN+rVV10", "program": "our DFT code", "known_error": "In our tests on 74 crystals, 83 quadrupole couplings of various elements lay typically 10% from the measured ones, and within 25% four times in five, though small ones can be far off."}, "notes": ["The gradients are for atoms at rest. Vzz is the tensor's principal value of largest size. A coupling is the size of eQVzz/h, for the isotope's tabulated quadrupole moment Q (Stone, IAEA, INDC(NDS)-0833, 2021, and for Bi arXiv:2503.19488). A site's number counts its element's sites in the structure's order. The gradients are calculated with harder PAW data than usual, which can change the gradients at elements other than Bi by about a tenth.", "Spin–orbit coupling is left out, which can move the gradients at and beside Bi. In our tests it moved some heavy elements' by next to nothing, and Bi's in Bi₂Se₃ by over half.", "Any hyperfine field from the 4f moments of Dy is left out.", "The remaining notes are on the crystal's structure and ground state.", "Dy is calculated as trivalent, with its 4f electrons held in the core, so their moment and levels are left out. Its PAW file is pslibrary's, regenerated with an added f projector that was set by agreement with VASP.", "Without spin–orbit coupling, the gap in r²SCAN+rVV10 of a compound of Pb, Bi or Po can be far wider than the real one, as it is in PbTe and Bi₂Te₃.", "With spin–orbit coupling a gap in r²SCAN+rVV10 is usually too narrow, so it needn't be nearer the real one than the gap without.", "The ground state's values with spin–orbit coupling are our DFT code's without it, plus the changes that VASP finds in r²SCAN, since our DFT code can't add it with our PAW files that hold 4f electrons in the core."], "caution": "Some of these results are doubtful; see the notes after them.", "values": {"sites": {"Dy": {"Vzz_1e21_V_per_m2": null}, "Bi": {"Vzz_1e21_V_per_m2": -0.31, "asymmetry": 0.71, "Vzz_axis": "along b", "isotope": "209Bi", "quadrupole_coupling_size_MHz": 3.13, "highest_NQR_line_MHz": 0.499}, "Br1": {"Vzz_1e21_V_per_m2": 18.8, "asymmetry": 0.81, "isotope": "79Br", "quadrupole_coupling_size_MHz": 140, "highest_NQR_line_MHz": 77.2}, "Br2": {"Vzz_1e21_V_per_m2": 18.7, "asymmetry": 0.82, "isotope": "79Br", "quadrupole_coupling_size_MHz": 140, "highest_NQR_line_MHz": 77.3}, "Br3": {"Vzz_1e21_V_per_m2": 18.8, "asymmetry": 0.81, "isotope": "79Br", "quadrupole_coupling_size_MHz": 140, "highest_NQR_line_MHz": 77.5}}}, "structure": {"cell": {"a": 7.112, "b": 12.305, "c": 6.774, "beta": 110.33}, "sites": [["Dy", "2a", 0, 0, 0], ["Bi", "2a", 0, 0.6673, 0], ["Br", "4c", 0.2403, 0.0029, 0.7498], ["Br", "4c", 0.2372, 0.8377, 0.2567], ["Br", "4c", 0.2511, 0.6598, 0.7482]], "relaxed_in": "r²SCAN+rVV10", "starting_structure": "a calculated one from the Open Quantum Materials Database"}, "ground_state": {"method": "r²SCAN+rVV10", "program": "our DFT code", "energy_above_hull_meV_per_atom": 1, "magnetic_order_without_4f_moments": "none"}, "notes_on_the_results": {"notes": ["In 10²¹ V/m², Vzz comes out as +1.07 (asymmetry 0.05) at Dy. That isn't given as a value, since the 4f electrons are frozen as a round shell, which leaves out their own gradient.", "By Löwdin's projections, Bi's p orbital along the axis of Vzz holds 0.67 electrons, and the two across it 0.66 each on average. These counts move charge from anions to cations, so they compare only between sites with like neighbours, and to about 0.03 electron. In our tests an imbalance of under 0.2 electron followed the gradient poorly.", "Where the asymmetry is near 1, Vzz's sign and axis say little.", "The remaining notes are on the crystal's structure and ground state.", "The ground state's band edges weren't searched for again with spin–orbit coupling, so its gap with that may be too wide."]}, "run_times": {"this_property": ["Our DFT code, r²SCAN+rVV10 single point with electric field gradients (8 atoms, 135 k-points, 800 eV cutoff): 2.3 min on 4 vCPUs (Intel Xeon).", "Our DFT code, r²SCAN+rVV10 single point (8 atoms, 135 k-points): 67 s on 4 vCPUs (Intel Xeon).", "Together these used 14 vCPU-minutes."]}}